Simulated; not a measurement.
{"formula": "GdCl3", "space_group": "Cmcm", "property": "Bader charges", "method": {"name": "r²SCAN+rVV10, with Bader's analysis of the density", "program": "our DFT code", "known_error": "In our tests on over 100 crystals, our DFT code's and VASP's mean charges of an element differed by 0.01 e in the median, and by about 0.3 e at most, in perchlorates, where our DFT code's match a calculation with all the electrons."}, "notes": ["A Bader charge is not an oxidation state: in a salt it's usually smaller, and in an alloy it also counts how the atoms share the space.", "Our own script averages the atoms' charges, and gives any maximum of the density on a bond between two like atoms of a non-metal or metalloid to those atoms.", "The remaining notes are on the crystal's structure and ground state.", "The gap of a halide in r²SCAN+rVV10 is typically 25 to 35% too narrow, by our tests.", "r²SCAN+rVV10 can choose the wrong magnetic order, or give one to a crystal that really has none."], "caution": "The crystal's structure or ground state is in some doubt; see the notes after the results.", "structure": {"cell": {"a": 3.865, "b": 11.682, "c": 8.512}, "sites": [["Gd", "4c", 0, 0.2434, 0.25], ["Cl", "4c", 0, 0.5829, 0.25], ["Cl", "8f", 0, 0.1465, 0.5655]], "relaxed_in": "r²SCAN+rVV10", "starting_structure": "a calculated one from the Open Quantum Materials Database"}, "values": {"mean_charges_e": {"Gd": 2.11, "Cl": -0.7}, "mean_basin_volumes_Å3": {"Gd": 15.8, "Cl": 26.8}}, "ground_state": {"method": "r²SCAN+rVV10", "program": "our DFT code", "energy_above_hull_meV_per_atom": 0, "magnetic_order": "ferromagnetic", "kind_of_order_is_decided_in_this_method": false}, "notes_on_the_results": {"notes": ["The remaining notes are on the crystal's structure and ground state.", "The magnetic order is undecided, since the lowest states are too close to rank with confidence."]}, "run_times": {"this_property": ["Our DFT code, r²SCAN+rVV10 single point with Bader charges (8 atoms, 240 k-points, spin-polarised): 27 s on 16 vCPUs (Intel Xeon)."]}}